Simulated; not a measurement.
{"formula": "Ta2V3Si", "space_group": "P6_3/mmc", "property": "vacancy", "of": {"defect": "Ta vacancy", "ends_as": "V on Ta's site beside a vacancy of V", "charge": 0}, "method": {"name": "r²SCAN supercell, relaxed in a fixed cell", "program": "dft", "known_error": "In 25 pure metals the vacancy's energy was 0.3 eV from the measured one on average and up to 1.1 eV off; no alloy or metallic compound was checked, and of magnetic compounds only two oxides, whose O vacancies were 0.3 and 0.9 eV too high."}, "notes": ["It is in a supercell of 48 atoms that repeats every 9.7 Å.", "In the compound the chemical potential of Ta is at most its element's, and wherever it is lower, the vacancy costs less by as much.", "The values leave out spin–orbit coupling."], "structure": {"cell": {"a": 4.915, "c": 8.349}, "sites": [["Ta", "4f", "1/3", "2/3", 0.0616], ["V", "6h", 0.8292, 0.6584, 0.25], ["Si", "2a", 0, 0, 0]], "relaxed_in": "r²SCAN", "starting_structure": "a calculated one from the Materials Project"}, "values": {"formation_energy_with_its_atom_put_in_its_element_eV": 2.97, "the_same_with_no_atom_moved_eV": 4.82, "element_as": "bcc Ta (space group Im-3m)", "change_of_net_moment_muB": 0.0}, "ground_state": {"method": "r²SCAN", "program": "dft", "energy_above_hull_meV_per_atom": 36, "magnetic_order": "none"}, "notes_on_the_results": {"notes": ["Relaxing moves the nearest atoms: 3 Si by under 0.01 Å on average; 9 V by up to 2.79 Å inwards; 4 Ta by between 0.04 Å inwards and 0.08 Å outwards. One V atom moves into the empty site and leaves its own, so the defect is an antisite beside a vacancy of V. The distances that shorten by 0.4 Å or more, to under 3.6 Å, are 1 Ta–V from 5.73 to 2.90 Å, 1 V–V from 5.60 to 2.81 Å, 1 Ta–V from 4.59 to 2.97 Å, 1 V–V from 5.03 to 2.85 Å, 1 V–V from 4.91 to 2.87 Å, 1 V–V from 4.42 to 2.88 Å and 4 more, which may include new bonds.", "A learned potential (PET-OMat) gave DFT its first guess, and found no other low minimum by pushing the atoms around this vacancy. The potential also relaxed nearby atoms of other elements into the empty site. Only its lowest result was a further starting structure for DFT, with one V moved in from 2.9 Å away. That led to the lowest form. A form with the site still empty could persist behind a barrier, which wasn't calculated. Such a search can miss a still lower form. Also relaxed: the same site from its first guess, 1.71 eV higher (its largest move is Si's 0.10 Å)."]}, "run_times": {"this_property": ["The learned potential PET-OMat, relaxations of a supercell with a vacancy (47 atoms, 1 defect position): 23 s on 16 vCPUs (AMD EPYC).", "r²SCAN relaxation in a fixed cell (47 atoms, 3×3×3 k-mesh, 5 steps): 40 s on 16 vCPUs (AMD EPYC).", "r²SCAN single point, 3 runs (47 atoms): from 65 s (3×3×3 k-mesh, spin-polarised) to 1.9 min (6×6×6 k-mesh) on 16 vCPUs (AMD EPYC), summing to 4.2 min.", "r²SCAN single point, 5 runs: from 10 s (12 atoms, 108 k-points) to 16 min (47 atoms, 3×3×3 k-mesh, spin-polarised) on 4 vCPUs, summing to 32 min.", "r²SCAN single point (47 atoms, 6×6×6 k-mesh): 7.5 min on 16 vCPUs (Intel Xeon).", "r²SCAN relaxation in a fixed cell, 2 runs (3×3×3 k-mesh, 5 steps): 2.0 min (48 atoms) and 2.6 min (47 atoms) on 16 vCPUs (Intel Xeon).", "Together these used 6.8 vCPU-hours.", "Its runs, timed or not, include those on the perfect crystal, but not any shared ones behind its element's energy.", "Besides those, the learned potential PET-OMat, relaxations with an atom of another element moved into the empty site: 5 min on 16 vCPUs (AMD EPYC), for 64 vacancies at once."]}}